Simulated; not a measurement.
{"step": "Co(CO)(NO)* → Co(NO)* + CO*", "face": "Co(0001)", "about": "Part of a network of reactions for the thermal atomic layer deposition of Co on itself. The slab was cut from the crystal at rev-vdW-DF2's lattice (a = 2.478, c = 4.003 Å), and is 6.0 Å thick, with its lowest 50% of atoms held. It's a magnet in rev-vdW-DF2, with up to 1.7 μB on an atom, and the learned potentials that proposed its structures take no spin. In rev-vdW-DF2's tests of this slab with Cl, CO and an adatom, a finer k-mesh than the energies' moved an energy of adsorption by up to 0.02 eV (1.2%), a wider cell (where the site was the same) by 0.01 eV (0.7%), and more held layers by 0.02 eV (0.9%), where the percentages are of those energies' mean size. r²SCAN+rVV10 makes the clean slab a stronger magnet than rev-vdW-DF2 does (1.80 μB an atom against 1.67), and can stand apart on it: counted from CH₄ and H₂, it puts a C atom 0.67 eV higher, against at most 0.13 on the pure metals without spin.", "method": "Plane-wave PAW DFT in our DFT code. rev-vdW-DF2 made the structures and vibrations, from starts that learned potentials proposed, and r²SCAN+rVV10, optB88-vdW and RPBE are single points on those structures. optB88-vdW is close kin to rev-vdW-DF2, so their agreement shows little, and RPBE has no dispersion, so it binds large fragments too weakly. A star marks what is adsorbed. Each fragment is alone in its cell on a clean face, where a film that grows is crowded and rough. Energies are electronic, with no zero-point energy unless they say so. The slab is Co64, with its lowest 32 atoms held, in a cell of 0.85 nm² by 22.5 Å, with a dipole correction. Its k-mesh is 2×2 shifted for structures and 3×3 shifted for energies, which are extrapolated from a Gaussian smearing of 0.2 eV. Each energy had a search for lower electronic states. rev-vdW-DF2's also tested for a magnet, and the other methods have spin only where it found one. Wavenumbers are with the slab held still, so by the reduced mass the stretch of a bond to one of its atoms is too low, by up to about half where that atom is much the lighter. Reactants and products are each at their lowest found, and apart, from runs that aren't among those timed here. Atoms count as bonded within 1.22 times the sum of their covalent radii plus 0.1 Å, and hollows of different stacking aren't told apart.", "search": "The learned potential PET-MAD began 18 scans and 40 guesses with the bonds half made, and refined the lowest, which it also tried at 24 other places. Another learned potential climbed from 32 copies of the lowest tops. DFT tried 4 of the lowest paths, and a lower one may exist. Moves between sites and conformers are taken to be faster than the step. One calculator jumped between all these structures, which is the likely cause of any warning on its trajectory's energy.", "known_errors": ["Against 15 barriers of small molecules on Ru, Rh, Ir and NiAl, derived from measurements (three are those of functionals that match molecular beams, one of them RPBE), the mean absolute error was 0.41 eV (46% of the mean size) in rev-vdW-DF2, 0.50 (55%) in r²SCAN+rVV10, 0.35 (39%) in optB88-vdW and 0.16 (18%) in RPBE. On average rev-vdW-DF2 put the 7 from the gas 0.56 eV (77%) too low, the 5 splittings on the surface 0.29 eV (31%) too low and the 3 recombinations 0.28 eV (22%) too high. In rev-vdW-DF2, 29 differences between them of over 0.2 eV (0.87 on average) were 58% off, and 86% had the right sign. So rev-vdW-DF2 missed our pass mark (0.2 eV and 25%, with differences under 50% off and 85% right in sign). RPBE met it. Trends between faces are barely tested. No measured case had a halogen, a precursor or a large ligand, or was on Mo or a silicide.", "In all 26 whole reactions that were checked against tabulated enthalpies (of metal halides, carbonyls and RuO₄), all four methods put the way from the gaseous precursor to the film too far uphill, by a mean 1.6 to 1.9 eV a molecule (47% to 57% of the mean size). Their spread doesn't show this error, and how it's shared among the steps is unknown.", "A random 162 steps were searched again on PET-MAD alone, about three times as hard and from another seed. In rev-vdW-DF2 its top was over 0.1 eV lower (about 14% of a typical barrier) in 24, and that much higher in 11. Only 10 of the lower ones were converged saddles that lead to the products, and those were at most 0.5 eV lower.", "As a test of the program alone, VASP made r²SCAN+rVV10 single points on the same structures for 1099 steps of smaller fragments without spin. Its barriers differed from our DFT code's by a mean 0.004 eV (0.6% of their mean size), and by at most 0.03."], "outcome": "The top is a saddle that was converged on DFT's forces, with a negative curvature along its mode. DFT relaxations from its two sides gave the structures before and after it. Those could stop at 0.05 eV/Å, so either may be a shelf and no true minimum.", "top_above_the_reactants_eV": {"rev-vdW-DF2": 0.34, "r²SCAN+rVV10": 0.17, "optB88-vdW": 0.32, "RPBE": 0.17, "range": "0.17 eV, 68% of their mean size (0.17 eV without RPBE)"}, "reaction_energy_eV": {"rev-vdW-DF2": 0.23, "r²SCAN+rVV10": 0.19, "optB88-vdW": 0.19, "RPBE": 0.04, "range": "0.19 eV, 117% of their mean size (0.04 eV without RPBE)", "signs": "agree"}, "rates": {"about": "By transition-state theory, at kT/h over the highest in free energy of the top and the two sides, with no tunnelling, diffusion or count of equivalent paths. Where two fragments meet, a constant is per site, and is to be multiplied by both coverages. The adsorbate's atoms vibrate harmonically on a rigid slab, with imaginary modes and those under 50 cm⁻¹ raised to that, which understates the entropy of what is loosely bound.", "°C": [200, 300, 400], "forward": {"rev-vdW-DF2_zero_point_change_to_the_top_eV": -0.02, "rev-vdW-DF2_prefactor_over_the_top_at_300_°C_per_s": "1.3e+13", "log10_rate_constant_per_s": {"rev-vdW-DF2": [9.6, 10.2, 10.7], "r²SCAN+rVV10": [11.4, 11.7, 12.0], "optB88-vdW": [9.8, 10.4, 10.9], "RPBE": [11.4, 11.7, 12.0], "range": [1.8, 1.5, 1.3], "range_without_RPBE": [1.8, 1.5, 1.3]}}, "backward": {"rev-vdW-DF2_zero_point_change_to_the_top_eV": 0.0, "rev-vdW-DF2_prefactor_over_the_top_at_300_°C_per_s": "3.3e+12", "log10_rate_constant_per_s": {"rev-vdW-DF2": [11.3, 11.5, 11.7], "r²SCAN+rVV10": [12.7, 12.6, 12.6], "optB88-vdW": [11.2, 11.4, 11.6], "RPBE": [11.1, 11.3, 11.5], "range": [1.6, 1.3, 1.1], "range_without_RPBE": [1.5, 1.2, 1.0]}}}, "in_rev-vdW-DF2": {"apart": {"Co(CO)(NO)*": "Co to 3 Co; C to 3 Co; N to 3 Co", "Co(NO)*": "Co to 3 Co; N to 3 Co", "CO*": "C to 3 Co"}, "along_the_path": {"before": {"eV_against_the_top_on_the_structures_mesh": -0.27, "parting_Co1–C2_Å": 2.11, "bonded": "Co to 3 Co; C to 3 Co; N to 3 Co"}, "top": {"eV_against_the_top_on_the_structures_mesh": 0.0, "parting_Co1–C2_Å": 2.6, "bonded": "Co to 3 Co; C to 2 Co; N to 3 Co"}, "after": {"eV_against_the_top_on_the_structures_mesh": -0.04, "parting_Co1–C2_Å": 2.87, "bonded": "Co to 3 Co; C to 3 Co; N to 3 Co"}}, "at_the_top": {"bonds_to_the_slab_Å": {"Co1–Co(s)": [2.29, 2.31, 2.37], "C2–Co(s)": [1.87, 1.91], "N4–Co(s)": [1.84, 1.86, 1.86]}, "own_bonds_Å": {"C2–O3": 1.2, "Co1–O5": 1.94, "N4–O5": 1.31}, "bader_charge_e": -0.93, "bader_charges_e": {"Co1": 0.52, "C2": 0.57, "O3": -1.09, "N4": -0.39, "O5": -0.55}, "work_function_eV": {"clean": 5.21, "with_it": 5.31}, "d_band_centre_of_the_bonded_atoms_when_clean_eV": -1.39, "moment_of_the_cell_μB": {"clean": 106.89, "with_it": 105.61}, "largest_move_of_a_slab_atom_Å": 0.13, "wavenumbers_cm-1": "39i 68 101 136 180 203 246 320 329 365 371 406 481 1043 1683", "structure_Å": "Co1 0.00 0.00 1.82; C2 -1.88 -1.76 1.48; O3 -1.86 -1.76 2.68; N4 2.43 -0.03 1.19; O5 1.86 0.03 2.37; Co(s) 1.26 -0.78 -0.02; Co(s) 0.00 1.45 0.04; Co(s) -1.24 -0.77 0.03; Co(s) -2.46 -2.91 0.07; Co(s) 3.76 -0.78 0.12; Co(s) 2.51 1.43 0.06"}}, "doubts": ["Some of these results are doubtful; see the notes after them."], "notes_on_the_results": {"doubts": ["Co(CO)(NO)* has a ligand that touches its Co only by another atom than the usual C, which is 2.45 Å away.", "Co(CO)(NO)* has a ligand that touches its Co only by another atom than the usual N, which is 2.55 Å away.", "Co(NO)* has a ligand that touches its Co only by another atom than the usual N, which is 2.50 Å away."]}, "run_times": ["a search for a fragment's poses with the learned potential PET-MAD (69 atoms): 621 s on 16 vCPUs (AMD EPYC).", "a search for a step's saddles with the learned potential PET-MAD (69 atoms): 1,008 s on 16 vCPUs (AMD EPYC).", "rev-vdW-DF2 search for a saddle and its ends in our DFT code, with the learned potential PET-MAD choosing the steps, 2 runs (69 atoms): 670 to 3,183 s each on 16 vCPUs (AMD EPYC, Intel Xeon).", "rev-vdW-DF2 relaxation of a slab in our DFT code (64 atoms): 82 s on 16 vCPUs (Intel Xeon).", "rev-vdW-DF2 single point on a slab in our DFT code, with a search for lower electronic states, 3 runs (64 to 69 atoms): 138 to 710 s each on 16 vCPUs (Intel Xeon).", "r²SCAN+rVV10 single point on a slab in our DFT code, with a search for lower electronic states, 2 runs (64 to 69 atoms): 241 to 562 s each on 16 vCPUs (AMD EPYC).", "optB88-vdW single point on a slab in our DFT code, with a search for lower electronic states, 2 runs (64 to 69 atoms): 277 to 329 s each on 16 vCPUs (Intel Xeon).", "RPBE single point on a slab in our DFT code, with a search for lower electronic states, 2 runs (64 to 69 atoms): 124 to 393 s each on 16 vCPUs (AMD EPYC, Intel Xeon).", "searches for saddles and their ends with a learned potential, and not DFT (69 atoms): 25 s on one shared H100.", "rev-vdW-DF2 force constants of an adsorbate by finite differences in our DFT code (69 atoms): 527 s on 16 vCPUs (AMD EPYC)."]}